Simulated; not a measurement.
{"title": "A matched pair for the selective deposition of Mo: MoCl₅, with CF₃C₂H₄SH as the inhibitor, on Mo(110) and on Si₃N₄", "precursor": "MoCl₅ [molybdenum pentachloride]", "inhibitor": "CF₃C₂H₄SH [3,3,3-trifluoropropanethiol]", "series": ["Selective deposition: MoCl₅ [molybdenum pentachloride], after each inhibitor, on two surfaces. The first is bare Mo(110), and the second is amorphous Si₃N₄ with 4.3 NH₂ and 4.3 NH per nm²"], "method": "Plane-wave PAW DFT, on periodic slabs. Learned potentials quenched any glass and proposed the poses and paths, and r²SCAN+rVV10 refined the lowest, so it gives the structures, bond lengths and charges. The other functionals' energies are single points on those structures, with hybrids only where the slab has a gap. A lower pose or path may exist, and only a few sorts of first reaction were searched. On a layer those were up to three sorts at what is left of the surface, and one attack on the inhibitor.", "known_errors": "Such calculations failed our test of whether they predict a measured selectivity. A kinetic rule, which we fixed beforehand, turned their energies into a call of growth on one surface, on the other, or with no selectivity. It was right for 22 of 50 published cases (44%), where always saying “no selectivity” is right for 25. Of the 25 selective cases it got 6 and had 3 backwards, and it called 9 of the other 25 selective. Where all the functionals agreed it was right for 19 of 38. On 24 further cases it got 11, as does that same guess. This tests the slabs, the energies and that rule together, and says nothing of any one energy's accuracy. The simpler comparisons of rates that are given here weren't tested themselves, and neither they nor the methods' agreement should be read as a forecast of whether or where a film grows. Each surface is one small, ideal patch, which is taken to stay as it is. A rate is that of the most reactive site that was found, however scarce, so a face with few such sites can seem as reactive as one with many. Steps, grain boundaries, dirt, later reactions, the precursor's decomposition in the gas and the growth of nuclei are left out, so a ratio of first steps' rates isn't a film's selectivity. This method's transition states missed our check against measurements: r²SCAN+rVV10 put 18 of 19, mostly of small molecules on silicon and metals, lower against the gas than experiments do, and was off by 0.38 eV on average (76% of their mean size, or 3.7 decades in a rate at 250 °C), and rev-vdW-DF2 by 0.30 eV (59%). A second check judged r²SCAN+rVV10's mean errors by pass marks that we fixed beforehand. Its measurements are mostly of small molecules, and its desorptions mostly of weakly bound ones, near 200 K. The 55 free-energy barriers to desorption from metals were 22% off, mostly too high, which passes, but is no better than guessing one value for all (rev-vdW-DF2 was 30% off, mostly too low, and misses). Without Au and Ag r²SCAN+rVV10's error is 32%, which would miss. The 31 on bare oxides and graphite were 18% off, which passes (rev-vdW-DF2 was 29% off, and misses). The 20 prefactors of desorption were 1.5 decades off, mostly too high, which only just passes, but is no better than guessing one value for all. The 16 free-energy barriers to a first reaction on metals were 26% off, mostly too low, which misses (rev-vdW-DF2 was 26% off, mostly too low, and misses). The 14 free-energy barriers to a layer's decomposition on metals were 51% off, mostly too high, which misses, and is no better than guessing one value for all (rev-vdW-DF2 was 50% off, and misses). The worst was four times too high, in a perfect layer that left its fragments no free site, and 3 more layers gave no value. The 10 chances that a precursor reacts at a collision were 4.2 decades off, too high in 8, which misses, and is no better than guessing one value for all (rev-vdW-DF2 was 4.0 decades off, too high in 8, and misses). About half of those references are our estimates from the dose that saturates a face, whereas the calculation is for its best site. The 12 chances that H₂ or CH₄ reacts at a collision with a metal were 1.6 decades off, too high in 12, which passes (rev-vdW-DF2 was 1.0 decades off, too high in 10, and passes). The 43 full layers' densities were 27% off, which misses. On metals the outcome was right for 42 of 43 molecules that react on heating, and 18 of 27 that leave whole, which misses. Another 5 of its slowest cases hadn't ended. No rate was checked for a precursor of Mo, Ru or Hf, on a native oxide, or for any precursor on a layer. The Si₃N₄ slab isn't in its lowest form. The values here count from the slab as it was prepared, unless they say otherwise.", "definitions": "Energies are electronic ones, in eV, with no zero-point term. A binding energy, a top and a reaction energy count from the surface and the molecule apart, and are negative where they lie lower. A reaction's top is its highest saddle, or what stands in for one, and its products may lie higher still. Its barrier is that top above the whole molecule's bound state, as it's given. No barrier was searched between that state and the gas or a path's start, so the desorption barrier is taken as the binding's size. A reaction's values are those of the site where its path was followed, and its product may lie lower at another. A table of the fastest reaction's rates takes each method's own fastest at each temperature. But on a layer each reaction's way in from the gas was followed too, and gives the top where it's the harder step. A layer's loss counts from the intact layer, with any co-reactant apart. It's that of one of the better-held molecules, so a weaker one may go sooner, and the last ones later. A method that has no value for it is given r²SCAN+rVV10's in the fates. Those and the uptakes are a freshly dosed layer's, before any co-reactant. A star marks what is bound to the surface, and ·H a molecule or ligand that has taken up a hydrogen.", "rates": {"about": "Rates are by transition-state theory, from each named method's energies on r²SCAN+rVV10's structures, with a value for each temperature. The spread is the range of the methods' logarithms. rev-vdW-DF2 and optB88-vdW are close kin, so their agreement shows little. Gases are ideal, with their translation, rigid rotation, symmetry number and spin. Calculated vibrations are r²SCAN+rVV10's harmonic ones, of the whole molecule and of the surface's light atoms that it engages. A small imaginary one counts as real, and any under 50 cm⁻¹ is raised to that. Vibrations from the clean face are r²SCAN+rVV10's harmonic ones for the same sort of state without the inhibitor, so they leave out any entropy that crowding takes. Estimated vibrations come from a rule of ours, which turns a gas's rigid motions into soft vibrations and is fitted to calculated ones, so their prefactors are only typical ones. On 919 calculated states, most of them outside that fit, it misses the free energy's thermal part by 12% on average (about 13-fold in a rate at 280 °C), and by far more with bulky ligands, so it's shifted to match a like calculated state where there is one. Every site is taken to cover 0.2 nm², to match the calculated one, to ignore its neighbours and to trap each molecule that strikes it while it's empty. Desorption follows from that by detailed balance. “At once” marks a constant over kT/h, about 10¹³ s⁻¹, where this theory fails and no spread is given. A reaction's rate is how fast an unreacted site is converted for good, if that were its only reaction. A product can fall back until its by-product leaves, or until a further step uses it up, which is assumed to take a second. Only the time that a site spends unreacted is counted, unless a reaction's note says otherwise, so a rate can exceed that step's. A reaction with no barrier, whose product lies below the bound molecule, is taken straight from the gas, with no wait as that molecule, so its rate is an upper limit. A layer's group that leaves as a molecule counts as lost only once it's in the gas. An H atom that splits off an arriving molecule on a metal is assumed not to return. The rate includes the wait for a molecule, so it can't exceed the collisions, and methods that all reach that limit may still differ on the barrier. Tunnelling, other conformers and a weakly bound molecule's free gliding are left out, so the spread isn't the whole error. These are single steps on an ideal face, and not rates of growth.", "celsius": [250, 400, 550], "pressures_Pa": {"inhibitor": 100}}, "surfaces": {"Mo(110)": {"is": "bare Mo(110)", "work_function_eV": {"r²SCAN+rVV10": 4.74}}, "Si₃N₄": {"is": "amorphous Si₃N₄ with 4.3 NH₂ and 4.3 NH per nm²", "note": "This is one patch of 1.2 nm² of one glass, whose sites differ from each other and from other patches'. Its top has tetrahedra that share an edge, which may be unusually reactive.", "slab's_band_edges_from_the_vacuum_eV": {"r²SCAN+rVV10": {"highest_filled": -4.53, "lowest_empty": -0.76}, "HSE06-D3(BJ)": {"highest_filled": -5.15, "lowest_empty": -0.75}}}}, "precursor_on_the_clean_surfaces": {"Mo(110)": {"cell": "1.12 nm², 64 atoms before the gas, 3×3 k-points and 510 eV", "doubts": ["Some of these results are doubtful; see the notes after them."], "whole_molecule": {"held_by": "4 bonds between its Mo and the face's Mo and 8 bonds between its Cl and the face's Mo", "shortest_distances_Å": {"its Mo to the face's Mo": 2.58, "its Cl to the face's Mo": 2.41}, "its_most_stretched_bond": "Mo–Cl, by 16%", "bader_charge_of_the_bound_molecule_e": -1.8, "binding_energy_eV": {"r²SCAN+rVV10": -6.78, "rev-vdW-DF2": -6.31, "optB88-vdW": -6.23, "spread": "0.55 eV (8%)"}, "vibrations": "calculated", "desorption": {"log10_prefactor_per_second_at_400_C": 17.4, "log10_rate_constant_per_second": {"r²SCAN+rVV10": [-46.6, -32.3, -23.3], "rev-vdW-DF2": [-42.0, -28.8, -20.4], "optB88-vdW": [-41.3, -28.2, -19.9], "spread": [5.3, 4.1, 3.4]}}}, "fastest_reaction_by_r²SCAN+rVV10_at_400_C": {"equation": "MoCl₅ → MoCl₄* + Cl*", "doubts": ["Some of these results are doubtful; see the notes after them."], "sort": "scission of its Mo–Cl bond", "bader_charge_of_the_gas's_atoms_at_its_end_e": -2.19, "reaction_energy_eV": {"r²SCAN+rVV10": -7.56, "rev-vdW-DF2": -6.98, "optB88-vdW": -6.85, "spread": "0.71 eV (9%)"}, "vibrations": "calculated", "notes_on_the_results": {"doubts": ["No barrier was found on the path to its product, so its rate is an upper limit."]}}, "notes_on_the_results": {"doubts": ["The search for poses also met a reacted state (MoCl₅ → MoCl₃* + Cl* + Cl*) at about -7.7 eV in r²SCAN+rVV10, below the bound molecule and every product on the surface that is given. No path to it is given, so the molecule may be held more firmly than these values and rates suggest."]}}, "Si₃N₄": {"cell": "1.16 nm², 105 atoms before the gas, 1×1 k-points and 510 eV", "doubts": ["Some of these results are doubtful; see the notes after them."], "whole_molecule": {"held_by": "1 bond between its Mo and the face's N and 2 hydrogen bonds between its Cl and the face's H", "shortest_distances_Å": {"its Mo to the face's N": 1.88, "its Cl to the face's H": 2.08}, "its_most_stretched_bond": "Mo–Cl, by 10%", "bader_charge_of_the_bound_molecule_e": -0.68, "binding_energy_eV": {"r²SCAN+rVV10": -2.49, "rev-vdW-DF2": -2.27, "optB88-vdW": -2.47, "HSE06-D3(BJ)": -2.83, "spread": "0.56 eV (22%)"}, "vibrations": "calculated", "desorption": {"log10_prefactor_per_second_at_400_C": 18.3, "log10_rate_constant_per_second": {"r²SCAN+rVV10": [-4.3, 0.8, 3.9], "rev-vdW-DF2": [-2.2, 2.4, 5.2], "optB88-vdW": [-4.1, 0.9, 4.1], "HSE06-D3(BJ)": [-7.5, -1.8, 1.9], "spread": [5.3, 4.2, 3.3]}}}, "fastest_reaction_by_r²SCAN+rVV10_at_400_C": {"equation": "N–H* + MoCl₅ → N–MoCl₄* + HCl", "sort": "exchange of its Cl with the face's N–H", "lengths_at_its_top_Å": {"N–H, parting": 3.25, "Mo–Cl, parting": 3.53, "Mo–N, forming": 1.92}, "vibrations": "calculated", "log10_prefactor_per_second_at_400_C": 12.4, "notes_on_the_results": {"doubts": ["At its path's end the HCl has given its proton to another atom, so its desorption energy includes its forming again."]}}, "other_reactions": [{"equation": "MoCl₅ → MoCl₅*, with new covalent bonds", "r²SCAN+rVV10": {"reaction_energy_eV": -1.59}, "notes_on_the_results": {"doubts": ["At 400 °C its product mostly falls back."]}}], "notes_on_the_results": {"doubts": ["One of the face's protons moved to, or well towards, another atom under the bound molecule. The binding includes that, and no barrier to it was searched for."]}}}, "inhibitor_on_the_clean_surfaces": {"Mo(110)": {"cell": "1.12 nm², 64 atoms before the gas, 3×3 k-points and 570 eV", "whole_molecule": {"held_by": "2 bonds between its S and the face's Mo", "shortest_distances_Å": {"its S to the face's Mo": 2.43}, "bader_charge_of_the_bound_molecule_e": -0.24, "binding_energy_eV": {"r²SCAN+rVV10": -1.91, "rev-vdW-DF2": -1.71, "optB88-vdW": -1.69, "spread": "0.22 eV (12%)"}, "vibrations": "calculated", "desorption": {"log10_prefactor_per_second_at_400_C": 18.2, "log10_rate_constant_per_second": {"r²SCAN+rVV10": [1.0, 4.9, 7.3], "rev-vdW-DF2": [2.9, 6.3, 8.5], "optB88-vdW": [3.0, 6.5, 8.6], "spread": [2.0, 1.3]}}}, "fastest_reaction_by_r²SCAN+rVV10_at_400_C": {"equation": "CF₃C₂H₄SH → C₃H₄F₃S* + H*, by S–H scission", "sort": "scission of its S–H bond", "lengths_at_its_top_Å": {"S–H, parting": 1.42}, "bader_charge_of_the_gas's_atoms_at_its_end_e": -1.1, "vibrations": "calculated", "log10_prefactor_per_second_at_400_C": 12.6}, "other_reactions": [{"equation": "CF₃C₂H₄SH → C₃H₄F₃S* + H*, by C–H scission", "doubts": ["Some of these results are doubtful; see the notes after them."], "notes_on_the_results": {"doubts": ["Its reaction energy is that of a lower form of the product, to which no way was calculated."]}}]}, "Si₃N₄": {"cell": "1.16 nm², 105 atoms before the gas, 1×1 k-points and 570 eV", "whole_molecule": {"held_by": "1 hydrogen bond between its H and the face's N and 1 hydrogen bond between its S and the face's H", "shortest_distances_Å": {"its H to the face's N": 2.03, "its S to the face's H": 2.59}, "bader_charge_of_the_bound_molecule_e": -0.05, "binding_energy_eV": {"r²SCAN+rVV10": -0.79, "rev-vdW-DF2": -0.72, "optB88-vdW": -0.88, "HSE06-D3(BJ)": -0.86, "ωB97M-V": -0.78, "spread": "0.16 eV (20%)"}, "vibrations": "calculated", "desorption": {"log10_prefactor_per_second_at_400_C": 17.3, "log10_rate_constant_per_second": {"r²SCAN+rVV10": [10.9, 12.4, "at once"], "rev-vdW-DF2": [11.6, 12.9, "at once"], "optB88-vdW": [10.1, 11.7, 12.7], "HSE06-D3(BJ)": [10.2, 11.8, 12.8], "ωB97M-V": [11.0, 12.5, "at once"], "spread": [1.2, null]}}}, "fastest_reaction_by_r²SCAN+rVV10_at_400_C": {"equation": "NH₂* + CF₃C₂H₄SH → C₃H₄F₃S* + NH₃", "sort": "condensation of its S–H with the face's N–H group", "lengths_at_its_top_Å": {"S–H, parting": 2.39, "H–N, forming": 1.02, "Si–S, forming": 2.79}, "reaction_energy_with_the_by_product_in_the_gas_eV": {"r²SCAN+rVV10": -0.35, "rev-vdW-DF2": -0.35, "optB88-vdW": -0.44, "HSE06-D3(BJ)": -0.45, "ωB97M-V": -0.36, "spread": "0.10 eV (29%)"}, "desorption_barrier_of_the_by_product_eV": {"r²SCAN+rVV10": 0.54, "rev-vdW-DF2": 0.51, "optB88-vdW": 0.57, "HSE06-D3(BJ)": 0.55, "ωB97M-V": 0.54, "spread": "0.06 eV (11%)"}, "vibrations": "calculated", "log10_prefactor_per_second_at_400_C": 11.6}, "other_reactions": [{"equation": "CF₃C₂H₄SH → C₃H₄F₃S* + H*, by S–H scission, opening one of the face's Si–N bonds", "notes_on_the_results": {"doubts": ["At 400 °C its product mostly falls back."]}}]}}, "inhibitor_layers": {"Mo(110)": {"form": "a layer of C₃H₄SF₃ from CF₃C₂H₄SH, held by S–Mo bonds (CF₃C₂H₄SH → C₃H₄SF₃* + ½ H₂)", "doubts": ["Some of these results are doubtful; see the notes after them."], "molecules_in_the_cell": 9, "molecules_per_nm2": 5.9, "height_Å": 6.9, "bonds_to_the_face": {"S–Mo": {"for_each_molecule": 3.0, "mean_Å": 2.48}}, "share_of_the_face_hidden_from_above": 1.0, "widest_opening_from_above_Å": 0.1, "widest_opening_with_one_missing_Å": 2.5, "energy_of_adding_the_first_eV": {"r²SCAN+rVV10": -2.84, "rev-vdW-DF2": -2.61, "optB88-vdW": -2.61, "spread": "0.23 eV (8%)"}, "loss_by_heat": {"equation": "C₃H₄F₃S* → C₃H₄F₃* + S*", "doubts": ["Some of these results are doubtful; see the notes after them."], "reaction_energy_eV": {"r²SCAN+rVV10": -0.35, "rev-vdW-DF2": -0.27, "optB88-vdW": -0.16, "spread": "0.19 eV (54%)"}, "vibrations": "calculated and estimated", "log10_rate_of_crossing_its_top_per_molecule_per_second": {"r²SCAN+rVV10": [6.8, 8.3, 9.2], "rev-vdW-DF2": [8.3, 9.5, 10.2], "optB88-vdW": [8.3, 9.4, 10.2], "spread": [1.2, 1.0]}, "notes_on_the_results": {"doubts": ["By r²SCAN+rVV10 at 400 °C its product mostly falls back, so its rate of crossing is an upper limit on its decomposing by this path.", "In C₃H₄F₃S* → C₃H₄F₃* + S* nothing was followed to the gas. Its products were reached by no joined path, and may still lie far above their lowest places. So the molecule may decompose nearly as fast as it crosses that top.", "Its reaction energy is that of a lower form of the product, to which no way was calculated.", "The layer is crowded, in that its weakest molecule gains 1.0 eV less than a lone one in r²SCAN+rVV10. Any one molecule's loss can relieve that, so a fast loss may only thin the layer.", "The products of C₃H₄F₃S* → C₃H₄F₃* + S* were found at another of the layer's molecules than its top, and are listed with the first one's numbers."]}}, "notes_on_the_results": {"doubts": ["The program warned of the cell with 8 molecules (density in vacuum).", "The program warned of the cell with 9 molecules (density in vacuum).", "The program warned of the cell with 10 molecules (density in vacuum).", "The program warned of the layer with a hole (density in vacuum)."]}}, "Si₃N₄": {"form": "a layer of C₃H₄SF₃ from CF₃C₂H₄SH, held by S–Si bonds, in place of some of the face's NH₂ (CF₃C₂H₄SH + NH₂* → C₃H₄SF₃* + NH₃)", "molecules_in_the_cell": 4, "molecules_per_nm2": 3.4, "height_Å": 4.1, "bonds_to_the_face": {"S–Si": {"for_each_molecule": 1.0, "mean_Å": 2.15}}, "share_of_the_face_hidden_from_above": 0.9, "widest_opening_from_above_Å": 1.9, "widest_opening_with_one_missing_Å": 4.4, "face's_protons_left_in_the_cell": {"N–H": 7}, "energy_of_adding_the_first_eV": {"optB88-vdW": -0.51, "HSE06-D3(BJ)": -0.56, "ωB97M-V": -0.43}, "loss_by_heat": {"equation": "C₃H₄F₃S* → C₃H₃F₃ + S* + H*", "doubts": ["Some of these results are doubtful; see the notes after them."], "reaction_energy_with_the_by_product_in_the_gas_eV": {"rev-vdW-DF2": 1.46, "optB88-vdW": 1.62, "HSE06-D3(BJ)": 1.61, "ωB97M-V": 1.63}, "vibrations": "calculated", "log10_rate_per_molecule_per_second": {"r²SCAN+rVV10": [-4.9, -0.9, 1.7], "rev-vdW-DF2": [-3.8, 0.0, 2.4], "optB88-vdW": [-3.9, -0.1, 2.3], "HSE06-D3(BJ)": [-6.4, -2.0, 0.7], "ωB97M-V": [-8.5, -3.7, -0.6], "spread": [4.7, 3.7, 3.0]}, "notes_on_the_results": {"doubts": ["The layer is crowded, in that its weakest molecule gains 0.5 eV less than a lone one in r²SCAN+rVV10. Any one molecule's loss can relieve that, so a fast loss may only thin the layer."]}}, "notes_on_the_results": {"doubts": ["By r²SCAN+rVV10 this form wouldn't be taken up in 100 s at 100 Pa and then stay for a second, between 100 and 300 °C, so the layer may not form."]}}}, "precursor_on_a_full_layer": {"Mo(110)": {"note": "These take the layer as given, though r²SCAN+rVV10 doesn't show it to stay at 250 or 400 or 550 °C.", "cell": "1.54 nm², with 187 atoms in the slab and its layer, 2×2 k-points and a cutoff of 570 eV", "whole_molecule": {"held_by": "no bond or hydrogen bond, going by distances", "shortest_distances_Å": {"its Cl to an inhibitor's F": 3.17}, "height_of_its_Mo_above_the_undisturbed_layer's_highest_heavy_atom_Å": 3.0, "bader_charge_of_the_bound_molecule_e": -0.21, "binding_energy_eV": {"r²SCAN+rVV10": -0.51, "rev-vdW-DF2": -0.38, "optB88-vdW": -0.57, "spread": "0.19 eV (37%)"}, "vibrations": "estimated", "desorption": {"log10_rate_constant_per_second": {"r²SCAN+rVV10": ["at once", "at once", "at once"], "rev-vdW-DF2": ["at once", "at once", "at once"], "optB88-vdW": [12.7, "at once", "at once"]}}}}, "Si₃N₄": {"note": "These take the layer as given, though r²SCAN+rVV10 doesn't show it to stay at 250 or 400 or 550 °C.", "cell": "1.16 nm², with 137 atoms in the slab and its layer, 1×1 k-points and a cutoff of 570 eV", "not_searched": ["The clean face's reaction MoCl₅ → MoCl₅*, with new covalent bonds wasn't searched here."], "whole_molecule": {"held_by": "no bond or hydrogen bond, going by distances", "shortest_distances_Å": {"its Mo to an inhibitor's F": 3.01}, "height_of_its_Mo_above_the_undisturbed_layer's_highest_heavy_atom_Å": 0.5, "bader_charge_of_the_bound_molecule_e": 0.01, "binding_energy_eV": {"r²SCAN+rVV10": -0.67, "rev-vdW-DF2": -0.52, "optB88-vdW": -0.79, "HSE06-D3(BJ)": -0.59, "spread": "0.27 eV (40%)"}, "vibrations": "estimated", "desorption": {"log10_prefactor_per_second_at_400_C": 16.5, "log10_rate_constant_per_second": {"r²SCAN+rVV10": [11.5, 12.6, "at once"], "rev-vdW-DF2": [12.9, "at once", "at once"], "optB88-vdW": [10.3, 11.7, 12.6], "HSE06-D3(BJ)": [12.2, "at once", "at once"], "spread": [2.6, null, null]}}}, "fastest_reaction_by_r²SCAN+rVV10_at_400_C": {"equation": "[C₃H₄F₃S]* + MoCl₅ → Cl* + [C₃H₄F₃S]MoCl₄, where the inhibitor's group is in square brackets", "doubts": ["Some of these results are doubtful; see the notes after them."], "sort": "an attack at the S that anchors the inhibitor, with a ligand going to the face's Si", "lengths_at_its_top_Å": {"Mo–Cl, parting": 2.51, "S–Si, parting": 2.62, "Mo–S, forming": 2.35, "Cl–Si, forming": 2.37}, "reaction_energy_with_the_by_product_in_the_gas_eV": {"r²SCAN+rVV10": -0.39, "rev-vdW-DF2": -0.37, "optB88-vdW": -0.22, "HSE06-D3(BJ)": -0.37, "spread": "0.17 eV (44%)"}, "desorption_barrier_of_the_by_product_eV": {"r²SCAN+rVV10": 0.8, "rev-vdW-DF2": 0.63, "optB88-vdW": 1.03, "HSE06-D3(BJ)": 0.72, "spread": "0.40 eV (50%)"}, "vibrations": "estimated", "log10_prefactor_per_second_at_400_C": 10.7, "notes_on_the_results": {"doubts": ["Its saddle wasn't followed down to the reactants and the products.", "Its saddle is so flat that the precursor's and the reacting atoms' vibrations show no unstable mode, so it may be only a shoulder."]}}}}, "precursor_on_a_layer_with_one_molecule_missing": {"Si₃N₄": {"note": "These take the layer as given, though r²SCAN+rVV10 doesn't show it to stay at 250 or 400 or 550 °C.", "cell": "1.16 nm², with 129 atoms in the slab and its layer, 1×1 k-points and a cutoff of 570 eV", "not_searched": ["The clean face's reaction MoCl₅ → MoCl₅*, with new covalent bonds wasn't searched here."], "whole_molecule": {"held_by": "bonding of its Mo to the face's N and hydrogen bonding of its Cl to the face's H", "shortest_distances_Å": {"its Cl to the face's H": 2.45, "its Mo to the face's N": 2.43}, "height_of_its_Mo_above_the_undisturbed_layer's_highest_heavy_atom_Å": -1.8, "bader_charge_of_the_bound_molecule_e": -0.29, "binding_energy_eV": {"r²SCAN+rVV10": -1.09, "rev-vdW-DF2": -0.94, "optB88-vdW": -1.23, "HSE06-D3(BJ)": -1.16, "spread": "0.29 eV (27%)"}, "vibrations": "estimated", "desorption": {"log10_prefactor_per_second_at_400_C": 18.3, "log10_rate_constant_per_second": {"r²SCAN+rVV10": [8.5, 10.7, 12.1], "rev-vdW-DF2": [11.9, 13.0], "optB88-vdW": [7.2, 9.7, 11.2], "HSE06-D3(BJ)": [7.9, 10.2, 11.7]}}}, "other_reactions": [{"equation": "[C₃H₄F₃S]* + MoCl₅ → Cl* + [C₃H₄F₃S]MoCl₄, where the inhibitor's group is in square brackets", "r²SCAN+rVV10": {"reaction_energy_with_the_by_product_in_the_gas_eV": -0.22}, "notes_on_the_results": {"doubts": ["The search met a form of the layer that lies 0.16 eV below the one that it was given, and its energies count from that."]}}], "notes_on_the_results": {"doubts": ["The search met a form of the layer that lies 0.16 eV below the one that it was given, and its energies count from that."]}}}, "comparison": {"about": "These are calculated steps on ideal slabs, and no forecast of whether or where a film grows, even where the methods agree. A rule that we built on such steps called 22 of 50 published cases of selective deposition rightly (44%), where always saying “no selectivity” gets 25. What follows comes from the same states as the rates above. The precursor's uptake is how often an empty site gains it for at least a second. Where the bound molecule stays that long, every collision is assumed to count, less any that a calculated saddle before that state turns back. Otherwise it's the collisions times the chance of its likeliest reaction that leaves its central atom there. It has a range where a product can fall back or carry that atom off, or where the whole molecule, if it ignored its neighbours, would fill most sites but leaves within a second, as the further step that uses that state up takes a second or no time. Where r²SCAN+rVV10 has a by-product leave within that second, its calculated exit is the further step, and gives no range. By our own criterion the inhibitor stays where a lone molecule takes the layer's form within 100 s at 100 Pa, and then can't return to the gas within a second. A form that loses an H to a metal, or an acidic one to a bare metallic nitride's N or a metal's adsorbed O (whose hop to the metal is assumed), stays instead unless it's over 0.2 eV uphill in free energy, with that H adsorbed or gone as H₂ at 0.1 Pa, and always where we lack the H's energy. The layer is then taken to be complete, unless heat removes one of its molecules, or takes one over the top of a scission on a metal (other than a β hydrogen's), within a second, which may only thin it, and the precursor then has no rate. Nor has it where a form that wouldn't last crosses such a top, or loses one of two fragments other than H, sooner than it returns to the gas. Otherwise, where no form stays the surface is taken to be clean, though a few molecules may still break there, and where only another form does, whose layer wasn't calculated, the precursor has no rate. A layer is full by our own cut-off on what a further molecule gains, and a missing molecule's site is as it was before the inhibitor came. Further bonds, cross-links and reactions of a molecule's leftover ligands are left out, and only a few sorts of loss were searched. A form that has given off a by-product is assumed not to return, though on a hydroxylated oxide it might, by taking a neighbouring OH's proton.", "the_inhibitor's_fate": {"Mo(110)": {"r²SCAN+rVV10": ["thins or decomposes", "thins or decomposes", "thins or decomposes"], "rev-vdW-DF2": ["thins or decomposes", "thins or decomposes", "thins or decomposes"], "optB88-vdW": ["thins or decomposes", "thins or decomposes", "thins or decomposes"]}, "Si₃N₄": {"r²SCAN+rVV10": ["reacts too slowly to stay", "reacts too slowly to stay", "reacts too slowly to stay"], "rev-vdW-DF2": ["reacts too slowly to stay", "reacts too slowly to stay", "reacts too slowly to stay"], "optB88-vdW": ["reacts too slowly to stay", "reacts too slowly to stay", "thins or decomposes"], "HSE06-D3(BJ)": ["reacts too slowly to stay", "reacts too slowly to stay", "thins or decomposes"], "ωB97M-V": ["reacts too slowly to stay", "reacts too slowly to stay", "reacts too slowly to stay"]}}, "log10_of_the_precursor's_uptake_on_Mo(110)_over_that_on_Si₃N₄": {"without the inhibitor": {"r²SCAN+rVV10": [0.0, 0.1, 0.5], "rev-vdW-DF2": [0.0, 0.5, "0.4 to 1.4"], "optB88-vdW": [0.0, 0.0]}}, "at_400_C": {"the inhibitor": "By r²SCAN+rVV10, on Mo(110) the inhibitor thins or decomposes, and on Si₃N₄ it reacts too slowly to stay. On Mo(110) heat breaks up a better-held molecule of the layer in very roughly 10^-8 s (C₃H₄F₃S* → C₃H₄F₃* + S*, -0.3 eV), though its fragments may rejoin. What that leaves can differ from the calculated gap. On Si₃N₄ the inhibitor would react in about 10^2.9 s, so a longer dose or a slightly lower barrier would leave some of it.", "without the inhibitor": "By r²SCAN+rVV10, on Mo(110) the precursor binds by 6.8 eV and stays, and is assumed to be taken up at every collision, which is an upper limit, as any barrier on its way in is left out. On Si₃N₄ the precursor is taken up by reacting (N–H* + MoCl₅ → N–MoCl₄* + HCl), at about 10^4 s⁻¹. On Si₃N₄ that uptake is an empty site's, but most sites hold the whole molecule, and so react at about 10^2 s⁻¹. Its calculated uptake is within tenfold on the two by all 3 methods. It's over 1 s⁻¹ on both by all 3 methods."}}, "run_times": {"about": "Measured hours of all the calculations that this pair draws on, most of which other records share. A card is a GPU.", "programs": ["dft", "dft", "PET-MAD-S 1.6.0", "dft-python", "simple-dftd3 1.7"], "r²SCAN+rVV10": {"core_hours": 1886.48}, "rev-vdW-DF2": {"core_hours": 282.34}, "optB88-vdW": {"core_hours": 298.56}, "HSE06-D3(BJ)": {"core_hours": 64.13, "card_hours": 0.07}, "ωB97M-V": {"core_hours": 69.34, "card_hours": 0.01}, "searches, and other runs": {"core_hours": 803.96, "card_hours": 0.24}}}